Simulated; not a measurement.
{"formula": "YNiRhSn", "space_group": "F-43m", "property": "magnetic ground state among collinear orders", "method": {"name": "r²SCAN", "program": "dft", "known_error": "On metals of V to Ni other than oxides and halides in our tests, it told rightly whether a magnet has a net moment or is an antiferromagnet in 82 of 96, made strong magnets' net moments 14% too large on average, and gave moments to 13 of 22 that have no magnetic order. Its competing phases and elements may have used any of our builds. Put on one zero, their energies agreed within 0.13 meV per atom in nine of ten, but about one magnetic run in fifty ended in another state."}, "notes": ["The moments are spins alone, and a site's is that within a sphere whose radius is about 0.4 of its atom's shortest bond.", "The values with spin–orbit coupling rest on a further run, with no atom moved and the spins started along c. All the others leave it out.", "Plain r²SCAN's moments in the antiferromagnetic metals that we tested were about right where the measured ones are large, but 1 to 2 μB too high where those are about 2 μB or less. Plain r²SCAN also gives moments, small or large, to many metals that have no magnetic order."], "caution": "Some of these results are doubtful; see the notes after them.", "values": {"magnetic_order": "antiferromagnetic", "kind_of_order_is_decided_in_this_method": true, "net_moment_μB_per_formula_unit": 0.0, "site_moments_μB": {"Ni": [0.36, -0.36], "Rh": [0.03, -0.03]}, "with_spin_orbit": {"sizes_of_spin_moments_μB": {"Ni": 0.29}}, "without_it_on_the_same_k_points": {"sizes_of_spin_moments_μB": {"Ni": 0.3}}, "list_of_orders": [{"order": "the ground state's order (spins opposed in half of the Ni–Ni pairs at 4.63 Å)", "energy_meV_per_magnetic_atom": -3.7}, {"order": "no moments", "energy_meV_per_magnetic_atom": 0}]}, "structure": {"cell": {"a": 6.542}, "sites": [["Y", "4a", 0, 0, 0], ["Ni", "4c", 0.25, 0.25, 0.25], ["Rh", "4d", 0.75, 0.75, 0.75], ["Sn", "4b", 0.5, 0.5, 0.5]], "relaxed_in": "r²SCAN", "starting_structure": "a calculated one from the Open Quantum Materials Database"}, "ground_state": {"method": "r²SCAN", "program": "dft", "energy_above_hull_meV_per_atom": 131}, "notes_on_the_results": {"notes": ["By their coarse meshes of k-points, the list's energies can be several meV off.", "Spins are opposed in half of the Ni–Ni pairs at 4.63 Å and in all at 6.54 Å. The spins form alternating (111) layers, 3.8 Å apart. Only some starts reach its moments, and DFT often gives such a metal moments that the real one lacks, so this one's may not be real.", "This is the lowest state found from six collinear starts. The list's distances and energies, per Ni, are from rougher runs with fewer k-points, on the structure relaxed from parallel spins. With the full k-points, and relaxed only where that promised a gain, this state lies 5.3 meV per Ni below the state without moments. Relaxing this order promised next to no gain, so its structure is the one to which the parallel start relaxed."]}}